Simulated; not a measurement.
{"material": "amorphous Al₆₇Si₂₆B₇ oxynitride with 48% N", "family": "silicate glasses and oxynitrides", "design": {"base": "Al", "second": "Si", "second_percent": 26, "third": "B", "third_percent": 7, "fourth": null, "fourth_percent": 0, "nitrogen": 48}, "nominal_atomic_percent": {"Al": 28.95, "B": 3.02, "N": 27.26, "O": 29.53, "Si": 11.23}, "method": "One cell of this glass, which learned potentials quenched from the melt and DFT then relaxed. One cell's values scatter about the glass's. Springs kept the hot anions from pairing. So fast a quench leaves more disorder than a real glass has, and the composition may really crystallise or unmix. VASP then calculated the cells in r²SCAN+rVV10 at one k-point, without spin. A cell counts as relaxed if no force is over 0.15 eV/Å. A learned potential proposes how the ions follow a strain or a field, and directions in which it slides are pinned. That can leave one cell's modulus a fifth too high. The moduli are Voigt's averages, an upper bound. Neighbours are counted within 1.32 times the cation's usual distance to its three nearest anions, and their means are over the cations. The mean bond length averages each kind of bond's median. The formation energy is from the elements' crystals and molecules, whose runs had their own cutoff and k-meshes, with no correction. The electrons' responses are plain r²SCAN's. The spectrum is of independent electrons on a finer mesh, with the empty bands raised by HSE06's shift. Tauc's line is fitted where α is 30,000 to 200,000 per cm, and no gap is given where it ends well below the cells' lowest transitions. The index is at 633 nm, from ε∞ in a finite field, with that spectrum's dispersion.", "check_against_measurements": {"summary": "Against measurements on dense films and bulk glasses of oxides and oxynitrides, this method's mean error, and its root-mean-square error in a change, were: density 1% low and 5% (45 cases); Young's modulus 18% low and 21% (29 cases); index 1% high and 3% (34 cases); dielectric constant κ 3% low and 37% (76 cases); Tauc gap 13% low and 23% (31 cases, and 1 with no value). Over amorphous materials of all sorts, they were 1% high and 2% for 50 bond lengths, and 1% high and 13% for 53 coordination numbers. No formation energy or thermal conductivity was compared.", "properties": {"density": {"bar": "met", "least_change_taken_as_resolved": "12%"}, "Young's modulus": {"bar": "missed, with an error in a change of 21% (23% among films), against a bar of 11% and 64% for predicting no change", "least_change_taken_as_resolved": "26%"}, "refractive index": {"bar": "missed, with an error in a change of 4.1% among films, against a bar of 3.5% and 19% for predicting no change", "least_change_taken_as_resolved": "7%"}, "dielectric constant κ": {"bar": "missed, with an error in a change of 37% (45% among films), against a bar of 15% and 90% for predicting no change", "least_change_taken_as_resolved": "57%"}, "Tauc gap": {"bar": "missed, with an error in a change of 23%, against a bar of 9% and 39% for predicting no change", "least_change_taken_as_resolved": "26%"}, "mean bond length": {"bar": "missed, with an error in a change of 2.7% among films, against a bar of 2% and 22% for predicting no change", "least_change_taken_as_resolved": "4%"}, "mean coordination number": {"bar": "missed, with an error in a change of 13% (15% among films), against a bar of 10% and 69% for predicting no change", "least_change_taken_as_resolved": "17%"}}}, "caution": "Some of these results are doubtful; see the notes after them.", "atoms_in_the_cell": {"Al": 29, "B": 3, "N": 28, "O": 30, "Si": 12}, "density_g_per_cm3": 3.105, "youngs_modulus_gpa": 194.893, "mean_coordination": 4.205, "mean_bond_length_angstrom": 1.794, "formation_energy_ev_per_atom": -2.162, "static_dielectric_constant": 9.792, "refractive_index": 1.868, "tauc_gap_ev": 4.88, "bulk_modulus_gpa": 130.503, "shear_modulus_gpa": 77.889, "electronic_dielectric_constant": 3.409, "hse06_gap_between_levels_at_gamma_ev": 4.45, "failures": [], "structure_from_the_learned_potential": {"cubic_cell_side_angstrom": 10.283, "positions_angstrom": {"Al": [[10.026, 5.811, 4.307], [7.059, 0.523, 3.336], [1.515, 5.922, 9.818], [8.782, 3.414, 2.451], [4.971, 5.412, 6.048], [2.766, 4.581, 7.236], [7.646, 0.399, 0.255], [3.314, 2.991, 4.452], [8.216, 5.141, 6.982], [6.422, 4.812, 0.738], [9.512, 8.23, 9.619], [5.487, 5.675, 8.998], [1.624, 4.059, 2.203], [7.089, 2.879, 8.153], [2.567, 0.032, 5.78], [4.957, 9.581, 2.044], [7.372, 9.934, 8.113], [0.292, 7.432, 1.66], [6.574, 2.782, 5.377], [1.136, 1.754, 3.419], [0.992, 8.743, 4.122], [8.861, 0.218, 5.404], [5.658, 9.978, 5.582], [7.077, 5.441, 3.834], [0.572, 6.665, 7.02], [2.474, 0.658, 9.203], [3.649, 6.552, 1.402], [6.722, 7.84, 0.321], [4.312, 1.785, 7.42]], "B": [[9.32, 2.771, 6.214], [3.708, 1.807, 1.939], [0.112, 4.007, 8.345]], "N": [[2.766, 2.639, 2.673], [7.189, 6.167, 10.01], [6.721, 9.018, 6.72], [9.978, 7.507, 3.397], [5.235, 7.547, 8.648], [4.872, 8.16, 0.918], [6.111, 3.749, 9.478], [10.054, 6.501, 0.148], [1.233, 4.97, 3.704], [0.245, 9.567, 5.532], [4.209, 0.376, 6.382], [1.375, 0.858, 0.349], [7.391, 2.348, 3.036], [4.771, 7.249, 5.785], [7.847, 9.055, 9.651], [3.561, 6.705, 3.37], [1.266, 5.225, 8.111], [9.026, 4.643, 8.577], [0.153, 3.119, 7.051], [4.961, 2.42, 1.36], [1.994, 1.778, 5.095], [3.343, 4.626, 5.396], [1.492, 0.543, 7.533], [5.296, 9.282, 3.844], [0.177, 8.195, 8.044], [6.663, 1.233, 9.124], [8.008, 3.287, 6.507], [0.203, 2.812, 2.075]], "O": [[4.33, 5.122, 7.738], [2.835, 7.092, 9.941], [8.324, 9.636, 3.807], [8.711, 4.786, 3.62], [1.88, 8.358, 1.817], [2.137, 5.3, 1.095], [6.143, 4.618, 2.516], [6.971, 0.927, 5.172], [3.621, 0.456, 1.89], [9.509, 1.892, 5.132], [0.545, 3.225, 9.589], [6.253, 4.613, 5.102], [3.992, 1.762, 9.212], [8.322, 4.322, 0.984], [4.777, 5.504, 0.466], [6.575, 0.102, 1.665], [9.485, 5.961, 6.041], [1.602, 6.782, 5.523], [5.058, 2.591, 4.118], [10.109, 9.036, 0.85], [8.984, 1.459, 0.419], [8.948, 0.196, 7.305], [7.423, 7.065, 4.263], [0.867, 0.044, 2.956], [2.737, 8.955, 4.613], [6.678, 6.081, 7.176], [7.734, 7.842, 1.836], [3.336, 9.503, 9.236], [5.655, 2.751, 6.942], [2.777, 2.807, 7.361]], "Si": [[5.868, 2.971, 2.707], [8.718, 5.421, 10.058], [0.187, 9.663, 7.209], [4.055, 8.172, 9.648], [4.201, 8.007, 4.354], [5.403, 2.265, 9.956], [1.43, 2.084, 6.705], [1.191, 9.82, 1.398], [2.494, 5.812, 4.447], [8.296, 8.03, 3.314], [0.174, 2.098, 0.446], [5.857, 7.637, 7.07]]}}, "structure_relaxed_by_dft": {"cubic_cell_side_angstrom": 10.267, "positions_angstrom": {"Al": [[10.003, 5.802, 4.295], [7.012, 0.489, 3.336], [1.518, 5.886, 9.828], [8.73, 3.422, 2.442], [4.971, 5.384, 6.04], [2.764, 4.573, 7.225], [7.637, 0.393, 0.246], [3.306, 2.948, 4.454], [8.195, 5.14, 6.946], [6.407, 4.798, 0.717], [9.52, 8.218, 9.586], [5.488, 5.666, 8.967], [1.616, 4.029, 2.226], [7.09, 2.866, 8.112], [2.532, 0.014, 5.749], [4.94, 9.57, 2.03], [7.386, 9.915, 8.079], [0.267, 7.457, 1.663], [6.573, 2.763, 5.334], [0.948, 1.821, 3.569], [1.044, 8.763, 4.004], [8.907, 0.242, 5.345], [5.655, 9.965, 5.584], [7.048, 5.439, 3.82], [0.591, 6.649, 7.0], [2.468, 0.668, 9.212], [3.659, 6.477, 1.415], [6.738, 7.841, 0.339], [4.318, 1.774, 7.394]], "B": [[9.344, 2.796, 6.156], [3.651, 1.791, 1.941], [0.105, 4.01, 8.326]], "N": [[2.741, 2.624, 2.698], [7.172, 6.173, 9.988], [6.707, 8.987, 6.709], [9.952, 7.497, 3.412], [5.166, 7.527, 8.617], [4.895, 8.129, 0.928], [6.108, 3.73, 9.445], [10.041, 6.49, 0.156], [1.227, 4.953, 3.721], [0.344, 9.589, 5.493], [4.184, 0.357, 6.362], [1.392, 0.923, 0.378], [7.355, 2.333, 3.035], [4.764, 7.22, 5.757], [7.854, 9.038, 9.622], [3.571, 6.674, 3.354], [1.262, 5.217, 8.109], [9.0, 4.643, 8.542], [0.167, 3.116, 7.025], [4.929, 2.392, 1.351], [1.992, 1.78, 5.131], [3.351, 4.588, 5.39], [1.487, 0.544, 7.566], [5.321, 9.283, 3.829], [0.174, 8.175, 8.002], [6.671, 1.216, 9.084], [8.022, 3.268, 6.448], [0.164, 2.834, 2.093]], "O": [[4.326, 5.103, 7.727], [2.793, 7.102, 10.034], [8.328, 9.627, 3.804], [8.681, 4.789, 3.611], [1.811, 8.416, 2.03], [2.147, 5.234, 1.097], [6.12, 4.609, 2.5], [6.983, 0.918, 5.169], [3.576, 0.425, 1.875], [9.561, 1.931, 5.004], [0.518, 3.243, 9.584], [6.248, 4.596, 5.09], [4.011, 1.718, 9.188], [8.286, 4.322, 0.969], [4.765, 5.475, 0.444], [6.559, 0.094, 1.648], [9.476, 5.958, 6.023], [1.653, 6.753, 5.55], [5.051, 2.57, 4.114], [10.18, 9.04, 0.786], [8.969, 1.452, 0.422], [8.949, 0.19, 7.227], [7.372, 7.068, 4.236], [0.783, 0.135, 2.971], [2.769, 8.942, 4.573], [6.648, 6.056, 7.182], [7.779, 7.864, 1.819], [3.287, 9.476, 9.305], [5.665, 2.727, 6.909], [2.791, 2.807, 7.398]], "Si": [[5.835, 2.957, 2.691], [8.698, 5.422, 10.027], [0.214, 9.644, 7.174], [4.039, 8.148, 9.672], [4.211, 7.991, 4.331], [5.407, 2.248, 9.933], [1.454, 2.077, 6.743], [1.207, 9.887, 1.445], [2.503, 5.785, 4.455], [8.29, 8.021, 3.319], [0.164, 2.123, 0.471], [5.817, 7.627, 7.059]]}}, "notes_on_the_results": {"known_limit": "Over the 6 cells of amorphous Al₆₇Si₂₆B₇ oxynitride with 48% N, 2 of the 18 B atoms have only two neighbours. The learned potential's fast quench often leaves such atoms, so boron's coordination here, and the properties that depend on it, needn't be a real glass's."}, "run_times": ["melt and quench on the learned potential PET-MAD-S 1.6 (with VASP's single points, to correct its pressure), 6 runs (97 to 104 atoms): 2,701 to 3,795 s each on 4 vCPUs (Intel Xeon).", "r²SCAN+rVV10 relaxation in VASP, 6 runs (97 to 104 atoms): 222 to 328 s each on 16 vCPUs (AMD EPYC, Intel Xeon).", "r²SCAN response to a field in VASP, 4 runs (97 to 104 atoms): 731 to 1,380 s each on 16 vCPUs (AMD EPYC).", "r²SCAN+rVV10 force constants in VASP, 4 runs (97 to 104 atoms): 549 to 724 s each on 16 vCPUs (AMD EPYC).", "r²SCAN+rVV10 elastic constants in VASP, 6 runs (97 to 104 atoms): 556 to 990 s each on 16 vCPUs (AMD EPYC, Intel Xeon).", "HSE06 levels in VASP, 4 runs (97 to 104 atoms): 88 to 157 s each on 16 vCPUs (AMD EPYC, Intel Xeon).", "r²SCAN optical spectrum in VASP, 4 runs (97 to 104 atoms): 354 to 478 s each on 16 vCPUs (AMD EPYC, Intel Xeon)."]}